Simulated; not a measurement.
{"material": "amorphous SiO₂/largely crystalline HfO₂ with an oxide layer of 50% Al and 50% Lu", "family": "dipole layers between amorphous silica and largely crystalline hafnia", "design": {"dopant": "Al", "codopant": "Lu", "share": 50}, "added_cations_1e14_per_cm2": {"Al": 3.63, "Lu": 3.63}, "method": "Learned potentials made this structure. NEP89 quenched the two films, and PET-MAD relaxed them, and then, with every mass set to 25 u, melted the middle of the stack at 5000 K, held it at 3200 K for 4.5 ps, cooled it to 1400 K in 9 ps and then to 100 K, and relaxed it. r²SCAN at 500 eV (PAW, Γ point, dipole correction) then relaxed it for up to 12 steps, towards 0.12 eV/Å. Atoms tagged 0 stayed where the potentials put them, and those tagged 2 moved as one body. The undoped stacks' and crystalline oxides' values were calculated beforehand in the DFT code, with the same PAW files. A threshold shift is the vacuum step of a blank, which is the same stack with a layer of HfO₂, less this stack's.", "check_against_measurements": "This method missed its check: for six elements, differences between mean shifts were 0.32 V off, where 0.25 was allowed and predicting no change gives 0.44. That supports a large change's direction, and not its size. The other quantities are unchecked. Measured with Al alone, in other stacks: +40 mV for each 10¹⁴/cm² (Suarez-Segovia et al., IEEE Electron Device Letters), and +0.12 V for 0.56 nm of its oxide (Zheng et al., IEEE Transactions on Electron Devices, 2022). No measured shift was compared for Lu.", "limits": "There is no silicon channel, gate metal or fixed charge, and the layer was put at the interface by hand. The potentials have no explicit long-range electrostatics. PET-MAD's energies favour large dipoles more than r²SCAN's do, so it probably exaggerates differences between layers. The slab's free faces can set its gap. The melt's height is fixed by an assumed volume for each oxide, which the added thickness mostly repeats.", "note": "This is one small glass. Its step scatters from glass to glass by 0.6 to 1.2 V, depending on the layer, so only the mean of many is a prediction. A state's shares are as the DFT code divides it among the atoms, and another division would give other shares.", "zero_of_the_shifts": "The blank only adds HfO₂ to HfO₂, which should shift nothing, yet its vacuum step lies 0.26 ± 0.05 V from that of the stack with no layer, for an unknown cause. So the zero of these shifts is unsure by about that much, and those from the blank were mostly more negative than the measured ones. This layer's mean shift is negative from the blank and positive from the stack with no layer, so the calculation doesn't show which way it moves a threshold.", "threshold_shift_of_all_cells_V": {"mean": -0.135, "standard_error": 0.084, "cells": 128, "mean_from_the_stack_with_no_layer": 0.13}, "r2SCAN": {"vacuum_step_hafnia_less_silica_eV": -0.462, "slab_gap_eV": 4.253, "highest_filled_state_shares": {"O": 0.96, "Si": 0.0, "Hf": 0.04, "Lu": 0.0, "Al": 0.0}, "lowest_empty_state_shares": {"O": 0.65, "Si": 0.13, "Hf": 0.09, "Lu": 0.09, "Al": 0.03}, "threshold_shift_V": -1.537, "largest_force_left_eV_per_angstrom": 0.087, "dopants": {"Al": {"effective_coordination_number": 3.94, "oxygen_bond_angstrom": 1.766, "share_of_its_oxygens_on_Si": 0.21, "share_of_its_oxygens_on_Hf": 0.79}, "Lu": {"effective_coordination_number": 4.65, "oxygen_bond_angstrom": 2.186, "share_of_its_oxygens_on_Si": 0.41, "share_of_its_oxygens_on_Hf": 0.71}}, "Si_O_Si_bridges": 43, "oxygens_on_one_Si": 10, "O_O_bonds": 0}, "HSE06_on_that_structure": {"vacuum_step_hafnia_less_silica_eV": -0.514, "slab_gap_eV": 5.292}, "structure_from_the_learned_potentials": {"cell_angstrom": [10.5, 10.5, 29.0], "elements": "O O O O Si O O Si O O O Si O O Si O O Si O O O O O O O O O O Si O Si O Si O O Si O Si O O O O Si O Si O O Si O O Si Si Si O O Si O O O O O Si Si O Si Si O Si Si Si O O O O O O O O O O O Hf Hf O Hf Hf O O O O O O O O O O O O O Hf O Hf O Hf O O O Hf O O O O Hf O O O O O Hf O Hf O Hf Hf Hf Hf Hf Hf Hf Hf O O O Hf Hf O O Hf O O O Hf O Hf O O Lu Lu O O Lu O Lu O Al O O O O Al O O Al Al", "tags": "10111101010011110011001101001001100010001001010101010111000000010100100111211111222121211122212122222212121112221111221211211111212212222222111211111111111111111111", "positions_angstrom": [[1.447, 1.668, 10.283], [8.316, 8.392, 5.565], [9.489, 4.837, 17.903], [2.168, 1.665, 13.357], [1.678, 2.182, 11.871], [5.397, 6.762, 14.189], [6.318, 6.711, 5.386], [4.486, 2.853, 11.342], [1.421, 1.264, 5.64], [6.593, 0.733, 10.21], [6.534, 1.057, 6.065], [5.37, 5.598, 6.078], [4.414, 9.795, 10.435], [3.885, 5.228, 9.869], [9.512, 6.685, 11.652], [0.108, 2.634, 12.174], [9.181, 1.003, 5.706], [1.27, 0.757, 8.937], [7.302, 9.973, 12.532], [8.918, 1.044, 11.246], [0.269, 9.429, 5.841], [5.67, 9.144, 5.873], [8.092, 3.514, 11.991], [3.443, 7.618, 9.04], [2.613, 5.385, 7.681], [3.453, 5.778, 12.623], [7.86, 4.992, 8.242], [8.038, 2.604, 7.423], [4.435, 5.642, 11.353], [3.978, 0.631, 5.841], [2.709, 4.539, 6.297], [9.176, 6.169, 10.147], [3.842, 8.28, 10.473], [3.137, 3.019, 6.594], [5.168, 0.045, 8.138], [8.206, 8.943, 8.465], [1.041, 9.793, 9.708], [0.126, 0.5, 6.224], [1.202, 4.577, 5.705], [2.591, 0.856, 8.01], [2.913, 3.241, 11.62], [9.595, 8.329, 7.887], [6.825, 8.054, 6.148], [4.922, 7.216, 11.131], [2.78, 1.459, 6.509], [4.471, 2.034, 9.905], [8.992, 4.563, 5.903], [3.826, 6.449, 14.088], [10.44, 6.802, 5.912], [5.313, 4.271, 11.57], [10.389, 5.257, 6.385], [1.039, 9.112, 11.187], [3.793, 6.082, 8.522], [10.395, 7.995, 11.424], [9.498, 3.494, 9.831], [7.686, 10.409, 11.011], [3.939, 5.173, 5.409], [8.042, 10.459, 7.9], [7.034, 8.044, 7.776], [0.086, 0.824, 7.836], [4.993, 6.322, 7.479], [9.786, 8.22, 6.271], [7.77, 4.099, 6.893], [8.146, 9.132, 10.084], [9.235, 4.966, 9.112], [5.093, 0.551, 9.654], [6.305, 4.276, 6.234], [5.329, 0.082, 6.515], [9.251, 2.726, 11.236], [7.97, 1.132, 6.788], [10.423, 5.112, 8.02], [2.509, 8.428, 11.418], [4.366, 10.261, 14.392], [1.841, 5.454, 18.077], [5.734, 7.083, 23.56], [10.13, 7.014, 19.902], [4.835, 9.148, 17.815], [0.385, 3.638, 15.479], [4.544, 0.231, 19.985], [8.459, 2.849, 16.459], [8.496, 1.832, 21.797], [1.776, 8.829, 23.186], [4.362, 0.08, 22.086], [9.692, 3.411, 19.996], [9.61, 3.582, 22.086], [5.902, 5.932, 19.268], [5.774, 5.327, 21.604], [9.234, 9.033, 14.175], [4.611, 5.431, 17.926], [1.735, 3.426, 19.573], [8.175, 7.078, 23.612], [2.924, 0.08, 23.61], [3.247, 5.33, 21.798], [0.394, 6.604, 16.037], [0.483, 7.082, 23.558], [9.359, 9.012, 17.825], [5.734, 3.579, 23.561], [0.526, 8.828, 21.601], [2.924, 3.579, 23.614], [1.775, 5.329, 23.186], [8.175, 0.079, 23.61], [7.028, 8.829, 23.187], [4.539, 3.201, 19.769], [1.776, 1.828, 23.186], [7.043, 9.292, 15.899], [0.524, 5.33, 21.6], [7.058, 4.3, 19.042], [0.244, 8.901, 19.36], [6.944, 1.384, 18.801], [3.247, 1.831, 21.797], [8.498, 8.829, 21.797], [8.495, 5.331, 21.796], [9.89, 8.416, 15.987], [1.293, 9.044, 15.931], [2.955, 2.798, 16.798], [10.288, 1.859, 17.881], [8.175, 3.581, 23.613], [5.774, 1.822, 21.604], [9.485, 0.321, 13.463], [0.524, 1.821, 21.602], [3.275, 3.976, 18.302], [9.838, 0.141, 20.01], [7.027, 1.828, 23.188], [9.505, 5.175, 15.975], [3.597, 9.016, 19.327], [0.365, 5.129, 19.379], [0.817, 1.594, 19.572], [5.846, 0.843, 13.878], [4.361, 3.581, 22.09], [8.303, 2.934, 18.557], [2.924, 7.079, 23.611], [5.775, 8.828, 21.603], [1.958, 8.117, 18.504], [9.612, 0.081, 22.085], [7.027, 5.33, 23.188], [3.247, 8.83, 21.796], [0.484, 3.582, 23.556], [4.362, 7.082, 22.087], [5.734, 0.081, 23.559], [0.483, 0.08, 23.558], [8.065, 4.471, 14.537], [6.818, 9.24, 17.788], [6.916, 7.434, 18.497], [9.612, 7.08, 22.084], [4.38, 7.231, 20.002], [3.201, 5.362, 15.169], [2.455, 3.378, 14.916], [2.35, 7.102, 16.56], [5.092, 1.789, 12.371], [5.771, 2.409, 15.074], [7.153, 7.879, 14.201], [8.03, 6.7, 12.454], [2.346, 9.846, 14.228], [2.936, 7.76, 14.431], [8.421, 4.94, 12.912], [1.876, 10.412, 19.447], [10.461, 0.867, 15.061], [7.972, 1.496, 14.08], [0.791, 10.129, 12.446], [10.157, 2.163, 16.177], [10.099, 5.475, 12.555], [8.461, 6.883, 15.602], [5.517, 1.708, 19.801], [7.424, 2.894, 15.024]]}, "structure_after_r2SCAN": {"cell_angstrom": [10.5, 10.5, 29.0], "elements": "O O O O Si O O Si O O O Si O O Si O O Si O O O O O O O O O O Si O Si O Si O O Si O Si O O O O Si O Si O O Si O O Si Si Si O O Si O O O O O Si Si O Si Si O Si Si Si O O O O O O O O O O O Hf Hf O Hf Hf O O O O O O O O O O O O O Hf O Hf O Hf O O O Hf O O O O Hf O O O O O Hf O Hf O Hf Hf Hf Hf Hf Hf Hf Hf O O O Hf Hf O O Hf O O O Hf O Hf O O Lu Lu O O Lu O Lu O Al O O O O Al O O Al Al", "tags": "10111101010011110011001101001001100010001001010101010111000000010100100111211111222121211122212122222212121112221111221211211111212212222222111211111111111111111111", "positions_angstrom": [[1.462, 1.683, 10.257], [8.316, 8.392, 5.565], [9.747, 4.878, 17.726], [2.267, 1.653, 13.272], [1.722, 2.198, 11.828], [5.6, 6.716, 14.032], [6.318, 6.711, 5.386], [4.513, 2.878, 11.291], [1.421, 1.264, 5.64], [6.626, 0.766, 10.17], [6.534, 1.057, 6.065], [5.37, 5.598, 6.078], [4.456, 9.809, 10.426], [3.893, 5.227, 9.857], [9.576, 6.701, 11.608], [0.141, 2.61, 12.153], [9.181, 1.003, 5.706], [1.27, 0.757, 8.937], [7.278, 10.003, 12.484], [8.95, 1.058, 11.186], [0.269, 9.429, 5.841], [5.67, 9.144, 5.873], [8.125, 3.545, 11.946], [3.452, 7.625, 9.022], [2.613, 5.385, 7.681], [3.548, 5.777, 12.583], [7.86, 4.992, 8.242], [8.038, 2.604, 7.423], [4.513, 5.652, 11.304], [3.978, 0.631, 5.841], [2.709, 4.539, 6.297], [9.203, 6.193, 10.111], [3.898, 8.288, 10.44], [3.137, 3.019, 6.594], [5.168, 0.045, 8.138], [8.206, 8.943, 8.465], [1.098, 9.779, 9.664], [0.126, 0.5, 6.224], [1.202, 4.577, 5.705], [2.591, 0.856, 8.01], [2.939, 3.281, 11.567], [9.595, 8.329, 7.887], [6.825, 8.054, 6.148], [4.993, 7.222, 11.062], [2.78, 1.459, 6.509], [4.49, 2.057, 9.857], [8.992, 4.563, 5.903], [4.022, 6.463, 14.012], [10.44, 6.802, 5.912], [5.38, 4.274, 11.494], [10.389, 5.257, 6.385], [1.114, 9.108, 11.142], [3.793, 6.082, 8.522], [10.479, 7.991, 11.37], [9.533, 3.498, 9.81], [7.706, 10.435, 10.984], [3.939, 5.173, 5.409], [8.042, 10.459, 7.9], [7.034, 8.044, 7.776], [0.086, 0.824, 7.836], [4.993, 6.322, 7.479], [9.786, 8.22, 6.271], [7.77, 4.099, 6.893], [8.162, 9.141, 10.081], [9.235, 4.966, 9.112], [5.118, 0.572, 9.643], [6.305, 4.276, 6.234], [5.329, 0.082, 6.515], [9.281, 2.736, 11.214], [7.97, 1.132, 6.788], [10.423, 5.112, 8.02], [2.58, 8.431, 11.404], [4.515, 10.313, 14.36], [2.113, 5.532, 17.907], [6.027, 7.159, 23.361], [10.429, 7.09, 19.7], [5.143, 9.226, 17.67], [0.59, 3.701, 15.305], [4.827, 0.307, 19.802], [8.672, 2.846, 16.332], [8.789, 1.907, 21.598], [2.069, 8.904, 22.987], [4.656, 0.156, 21.888], [9.987, 3.478, 19.814], [9.903, 3.657, 21.888], [6.188, 5.987, 19.092], [6.068, 5.402, 21.405], [9.367, 9.083, 14.001], [4.918, 5.481, 17.738], [2.029, 3.513, 19.4], [8.469, 7.153, 23.413], [3.217, 0.155, 23.412], [3.54, 5.406, 21.599], [0.559, 6.674, 15.873], [0.776, 7.157, 23.359], [9.59, 9.074, 17.683], [6.027, 3.655, 23.362], [0.819, 8.903, 21.402], [3.217, 3.655, 23.415], [2.069, 5.405, 22.987], [8.468, 0.154, 23.411], [7.321, 8.904, 22.988], [4.814, 3.262, 19.565], [2.07, 1.903, 22.987], [7.34, 9.384, 15.82], [0.818, 5.406, 21.401], [7.331, 4.314, 18.885], [0.529, 8.984, 19.184], [7.226, 1.369, 18.63], [3.54, 1.906, 21.598], [8.791, 8.904, 21.598], [8.789, 5.406, 21.597], [10.028, 8.472, 15.83], [1.431, 9.094, 15.761], [3.164, 2.84, 16.649], [10.576, 1.961, 17.723], [8.468, 3.656, 23.415], [6.067, 1.897, 21.405], [9.634, 0.398, 13.393], [0.817, 1.896, 21.403], [3.548, 4.052, 18.114], [10.134, 0.231, 19.809], [7.32, 1.903, 22.989], [9.704, 5.229, 15.817], [3.894, 9.088, 19.154], [0.635, 5.194, 19.201], [1.129, 1.674, 19.392], [5.968, 0.902, 13.804], [4.654, 3.656, 21.891], [8.585, 2.957, 18.419], [3.217, 7.155, 23.412], [6.068, 8.903, 21.405], [2.243, 8.212, 18.325], [9.906, 0.156, 21.886], [7.32, 5.405, 22.989], [3.54, 8.905, 21.598], [0.777, 3.657, 23.357], [4.655, 7.157, 21.888], [6.027, 0.156, 23.361], [0.776, 0.155, 23.359], [8.175, 4.508, 14.484], [7.119, 9.348, 17.718], [7.208, 7.511, 18.375], [9.906, 7.156, 21.886], [4.665, 7.287, 19.803], [3.402, 5.413, 15.117], [2.675, 3.425, 14.779], [2.519, 7.163, 16.43], [5.11, 1.815, 12.319], [5.91, 2.473, 14.986], [7.288, 7.963, 14.127], [8.1, 6.742, 12.392], [2.507, 9.872, 14.112], [3.19, 7.809, 14.341], [8.449, 4.982, 12.856], [2.173, 10.497, 19.256], [10.615, 0.902, 14.967], [8.092, 1.54, 13.976], [0.89, 10.17, 12.347], [10.377, 2.24, 16.038], [10.146, 5.476, 12.499], [8.625, 6.933, 15.451], [5.794, 1.772, 19.608], [7.572, 2.923, 14.959]]}, "run_times": ["melt and quench of 2 cells with the learned potential PET-MAD, 64 runs (164 atoms): 1,995 to 9,779 s each on 4 vCPUs (AMD EPYC, Intel Xeon).", "r²SCAN relaxation, 128 runs (164 atoms): 112 to 1,323 s each on 16 vCPUs (AMD EPYC, Intel Xeon).", "HSE06 single point, 4 runs (164 atoms): 465 to 847 s each on 16 vCPUs (AMD EPYC, Intel Xeon)."]}